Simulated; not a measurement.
{"formula": "LiTl2PbBr5", "space_group": "Cmc2_1", "property": "Bader charges", "method": {"name": "r²SCAN+rVV10, with Bader's analysis of the density", "program": "our DFT code", "known_error": "In our tests on over 100 crystals, our DFT code's and VASP's mean charges of an element differed by 0.01 e in the median, and by about 0.3 e at most, in perchlorates, where our DFT code's match a calculation with all the electrons."}, "notes": ["Sites are numbered by element in the order of the structure's list, and are given only where an element's atoms differ by 0.05 e or more.", "A Bader charge is not an oxidation state: in a salt it's usually smaller, and in an alloy it also counts how the atoms share the space.", "Our own script averages the atoms' charges, and gives any maximum of the density on a bond between two like atoms of a non-metal or metalloid to those atoms.", "The values leave out spin–orbit coupling.", "The remaining notes are on the crystal's structure and ground state.", "Without spin–orbit coupling, the gap in r²SCAN+rVV10 of a halide of Tl or Pb is typically about 10% too narrow.", "With spin–orbit coupling a gap in r²SCAN+rVV10 is usually too narrow, so it needn't be nearer the real one than the gap without."], "values": {"mean_charges_e": {"Li": 0.9, "Tl": 0.69, "Pb": 1.19, "Br": -0.69}, "charges_of_unlike_sites_e": {"Br1": -0.72, "Br2": -0.65, "Br3": -0.69, "Br4": -0.63, "Br5": -0.78}, "mean_basin_volumes_Å3": {"Li": 3.9, "Tl": 31.0, "Pb": 25.2, "Br": 37.9}}, "structure": {"cell": {"a": 4.452, "b": 18.795, "c": 13.425}, "sites": [["Li", "4a", 0, 0.0468, 0], ["Tl", "4a", 0, 0.3749, 0.1051], ["Tl", "4a", 0, 0.3978, 0.7457], ["Pb", "4a", 0, 0.2975, 0.4074], ["Br", "4a", 0, 0.0094, 0.6654], ["Br", "4a", 0, 0.1403, 0.4227], ["Br", "4a", 0, 0.183, 0.0617], ["Br", "4a", 0, 0.2116, 0.7563], ["Br", "4a", 0, 0.4614, 0.4109]], "relaxed_in": "r²SCAN+rVV10", "starting_structure": "a calculated one from the Alexandria database"}, "ground_state": {"method": "r²SCAN+rVV10", "program": "our DFT code", "energy_above_hull_meV_per_atom": 17, "magnetic_order": "none"}, "run_times": {"this_property": ["Our DFT code, r²SCAN+rVV10 single point with Bader charges (18 atoms, 80 k-points): 14 s on 16 vCPUs (AMD EPYC)."]}}